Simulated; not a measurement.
{"formula": "Mg2VRh5B2", "space_group": "P4/mbm", "property": "surface energy and work function", "of": {"face": "(3 1 0)", "terminations": ["Mg, with B at 0.14 Å beneath it as cut", "Mg, with V2Rh2B2 at 0.44 Å beneath it as cut"]}, "method": {"name": "r²SCAN on a slab", "program": "dft", "known_error": "In our r²SCAN tests on four faces of Fe and Ni, work functions were 0.25 to 1.0 eV too low, and Fe's mean surface energy matched measurement; other magnets' are untested."}, "notes": ["The slab was started in the crystal's magnetic order, and no other was tried at the face.", "The surface stress is rough: in our test on one face of a metal, it went from 0.8 to 1.9 N/m with the mesh and the thickness.", "The moments are sizes, for each element's outermost atoms, however deep those lie. Each is within a sphere whose radius is about 0.4 of its atom's shortest bond, so a change in that bond at the face changes the value by that alone.", "The cut parts a slightly buckled plane of atoms, and a face that ends in the whole plane can have very different values.", "The slab's two sides differ, so its energy and stress are their means, and any pair of numbers is in the order of the terminations.", "The slab is bare and stoichiometric. A learned potential (PET-OMat) chose its cut and starting positions, from which r²SCAN relaxed it, with its middle held. A reconstruction may have been missed, and no other thickness was tried.", "The remaining notes are on the crystal's structure and ground state.", "r²SCAN can give a metal moments that are too large, or that the real one lacks, and can choose the wrong order."], "caution": "Some of these results are doubtful; see the notes after them.", "values": {"mean_surface_energy_J_per_m2": 2.19, "work_function_eV": [4.28, 3.97], "mean_tensile_surface_stress_averaged_over_directions_N_per_m": 0.6, "outer_atoms_move_out_from_slab_middle_A": [{"Mg": -0.13}, {"Mg": -0.14}], "moment_within_spheres_of_topmost_atoms_μB": [{"V": 0.01}, {"V": 2.02}], "their_moment_within_spheres_in_the_crystal_μB": [{"V": 0.66}, {"V": 0.66}]}, "structure": {"cell": {"a": 9.364, "c": 2.897}, "sites": [["Mg", "4g", 0.1765, 0.6765, 0], ["V", "2a", 0, 0, 0], ["Rh", "2c", 0, 0.5, 0.5], ["Rh", "8j", 0.071, 0.2149, 0.5], ["B", "4g", 0.3761, 0.8761, 0]], "relaxed_in": "r²SCAN", "starting_structure": "a calculated one from the Materials Cloud three-dimensional crystals database, as copied in the data set Massive Atomic Diversity", "slab": {"atoms": 80, "thickness_A": 11.8, "surface_cell": {"a": 2.9, "b": 29.61, "gamma": 90.0}}}, "ground_state": {"method": "r²SCAN", "program": "dft", "energy_above_hull_meV_per_atom": 4, "magnetic_order": "antiferromagnetic", "kind_of_order_is_decided_in_this_method": false}, "notes_on_the_results": {"notes": ["The final run leaves forces of up to 0.44 eV/Å, so the slab isn't fully relaxed.", "The cut breaks 25.6 Mg–Rh (2.75 to 2.92 Å), 14.0 Rh–Rh (2.75 to 3.00 Å), 9.3 Mg–B (2.64 to 2.86 Å), 9.3 Rh–B (2.15 to 2.19 Å) and 7.0 V–Rh (2.57 Å) bonds per nm², for the two new faces together.", "Another cut of this face gives 2.16 J/m², as the mean of its two sides.", "The remaining notes are on the crystal's structure and ground state.", "The magnetic order is undecided, since the lowest states are too close to rank with confidence."]}, "run_times": {"this_property": ["The learned potential PET-OMat, first guess at the structure, which DFT may not use (40 atoms): 10 s on 4 vCPUs (Intel Xeon).", "The learned potential PET-OMat, screening and relaxations of candidate slabs, 3 runs (at most 96 atoms): from 69 s to 2.4 min (both of those: 1 face) on 16 vCPUs, summing to 5.5 min.", "r²SCAN relaxation in a fixed cell (80 atoms, 26 k-points, spin-polarised, cell with vacuum, 5 steps): 7.7 min on 16 vCPUs (AMD EPYC).", "r²SCAN relaxation in a fixed cell (80 atoms, 21 k-points, spin-polarised, cell with vacuum, 7 steps): 15 s on one H100 GPU.", "r²SCAN single point, 3 runs (spin-polarised): from 7.0 min (40 atoms, 418 k-points) to 9.6 min (80 atoms, 57 k-points, cell with vacuum) on 16 vCPUs, summing to 24 min.", "r²SCAN single point, 2 runs (spin-polarised): 7 s (40 atoms, 399 k-points) and 11 s (80 atoms, 250 k-points) on one H100 GPU.", "r²SCAN relaxation in a fixed cell, 4 runs (spin-polarised, cell with vacuum): from 67 s (40 atoms, 39 k-points, 5 steps) to 34 min (80 atoms, 26 k-points, 8 steps) on 16 vCPUs (AMD EPYC), summing to 51 min.", "r²SCAN single point, 5 runs (spin-polarised): from 2.1 min (40 atoms, 475 k-points) to 15 min (80 atoms, 38 k-points, cell with vacuum) on 16 vCPUs, summing to 32 min.", "Together these used 32 vCPU-hours and 33 s of an H100.", "These runs were for 6 cuts of its faces together."]}}